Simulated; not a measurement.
{"fragment": "SiHCl2", "formula": "SiHCl2", "covered_by": "(EtCp)*, 3 in the cell, or 1.9 a nm²", "abbreviations": {"EtCp": "ethylcyclopentadienyl, C7H9"}, "face": "NiSi(111)", "about": "Part of a network of reactions for the thermal atomic layer deposition of NiSi on itself. The slab was cut from the crystal at rev-vdW-DF2's lattice (a = 5.156, b = 3.364, c = 5.600 Å), and is 8.2 Å thick, with its lowest 57% of atoms held and Ni and Si outermost. In rev-vdW-DF2 it had the lowest surface energy, by only 1 to 3%, of 39 endings of 9 low-index faces that aren't polar, each in its smallest cell, at chemical potentials midway between those of the film's equilibria with its two neighbouring solids. In rev-vdW-DF2's tests of this slab with Cl, CO and an adatom, a finer k-mesh than the energies' moved an energy of adsorption by up to 0.01 eV (0.8%), a wider cell (where the site was the same) by 0.009 eV (0.7%), and more held layers by 0.03 eV (2.3%), where the percentages are of those energies' mean size.", "method": "Plane-wave PAW DFT in our DFT code. rev-vdW-DF2 made the structures and vibrations, from starts that learned potentials proposed, and r²SCAN+rVV10, optB88-vdW and RPBE are single points on those structures. optB88-vdW is close kin to rev-vdW-DF2, so their agreement shows little. RPBE has no dispersion, so it binds large fragments too weakly, to the slab and to each other. A star marks what is adsorbed. Energies are electronic, with no zero-point energy unless they say so. PET-MAD ran with D3 dispersion. The slab is Ni56Si64, with its lowest 68 atoms held, in a cell of 1.54 nm² by 27.5 Å, with a dipole correction. Its k-mesh is 2×2 shifted for structures and 3×3 shifted for energies, which are extrapolated from a Gaussian smearing of 0.2 eV. Each energy had a search for lower electronic states. rev-vdW-DF2's also tested for a magnet, and the other methods have spin only where it found one. In a bond or a structure the slab's atoms are marked (s) and the layer's (l), and z is from the slab's highest atom under the layer alone. Atoms count as bonded within 1.22 times the sum of their covalent radii plus 0.1 Å, and hollows of different stacking aren't told apart. Wavenumbers are with the slab held still, so by the reduced mass the stretch of a bond to one of its atoms is too low, by up to about half where that atom is much the lighter. The layer is held still too, so the stretch of a heavy atom's bond to one of its light atoms can be several times too low. The layer's copies are spectators, and whatever the equation names is added to them. Every structure has that same count, which stay whole on the slab but are arranged anew, and its energy is taken against the layer alone, as its own search arranged it, which needn't be the lowest way. What is added can squeeze the spectators into the rest of a small cell, which can cost more than on a wide face at this coverage. Only a metal atom that is added, bare or in a complex, may bond to spectators, and not if one of its ligands is their like. Any other bond to one counts as another species, and so as another step. Whether such a layer would form, or last at a process's temperature, isn't tested here.", "the_layer_alone_in_rev-vdW-DF2": {"copies_by_their_bonds": {"C to 1 Si (×3)": 3}}, "known_errors": ["Against 9 binding energies of H, O and small molecules on Ru, Rh and Ir, derived from measurements, the mean absolute error was 0.33 eV (29% of the mean size) in rev-vdW-DF2, 0.49 (43%) in r²SCAN+rVV10, 0.33 (29%) in optB88-vdW and 0.29 (25%) in RPBE. In rev-vdW-DF2, all of them were too strong. RPBE's error is mostly that of NH₃ and two alkanes, which it binds too weakly or not at all. In rev-vdW-DF2, 7 differences between them of over 0.2 eV (0.61 on average) were 25% off, and 100% had the right sign. So rev-vdW-DF2 missed our pass mark (0.2 eV and 25%, with differences under 50% off and 85% right in sign). Trends between faces are barely tested. No measured case had a halogen, a precursor or a large ligand, or was on Mo or a compound.", "That check is of clean faces. Among spectators only two values were checked, water's binding among O on Ru and CO's barrier to burning among O on Rh (with 0.44 of a layer, against the measured 0.5), and the mean absolute error was 0.18 eV (20% of the mean size) in rev-vdW-DF2, 0.33 (37%) in r²SCAN+rVV10, 0.18 (21%) in optB88-vdW and 0.27 (30%) in RPBE. These are too few for a pass.", "A lower arrangement may exist. A fragment that is no step's reactant has seldom had such a start.", "Of 161 random states and tops on covered faces, a search twice as long from another seed found one lower by over 0.1 eV for 29 (18%), by 1.12 eV at most, and only a higher one for 25. It found one for 1 of the 2 that had none.", "In 14 random cases with no spin in the narrower cells, VASP's r²SCAN+rVV10 gave the saddles' heights over their two ends within 0.008 eV of this program's on average (1.0% of their mean size), and 0.04 eV at worst."], "search": "The learned potential PET-MAD relaxed 64 starts, and then 32 changes to the lowest. Some were set aside, as it broke up (6 starts); it bonded to a spectator (5 starts). Another learned potential relaxed the lowest again. DFT relaxed 4 of the proposed structures.", "reaction": "2 HCl(g) + SiH4(g) → SiHCl2* + 2.5 H2(g)", "its_energy_eV": {"covered": {"rev-vdW-DF2": -2.78, "r²SCAN+rVV10": -2.91, "optB88-vdW": -2.93, "RPBE": -1.86, "range": "1.07 eV, 41% of their mean size (0.15 eV without RPBE)", "signs": "agree"}, "clean": {"rev-vdW-DF2": -2.65, "r²SCAN+rVV10": -2.81, "optB88-vdW": -2.76, "RPBE": -1.89}}, "rise_from_the_clean_face_eV": {"rev-vdW-DF2": -0.13, "r²SCAN+rVV10": -0.1, "optB88-vdW": -0.18, "RPBE": 0.03, "range": "0.21 eV, 191% of their mean size (0.08 eV without RPBE)", "signs": "too near zero to tell"}, "in_rev-vdW-DF2": {"bonded": "Si to 1 Si", "bonded_on_the_clean_face": "Si to 1 Si", "bonds_to_the_slab_Å": {"Si2–Si(s)": [2.35]}, "own_bonds_Å": {"Cl1–Si2": 2.1, "Si2–H3": 1.49, "Si2–Cl4": 2.1}, "bader_charge_e": -0.35, "bader_charges_e": {"Cl1": -0.76, "Si2": 1.79, "H3": -0.63, "Cl4": -0.75}, "work_function_eV": {"the_layer_alone": 3.83, "with_it": 4.12}, "wavenumbers_cm-1": "27 42 54 105 106 186 275 469 493 718 755 2132", "to_the_nearest_spectators_Å": ["H3–H(l) 2.32", "Cl4–H(l) 2.94", "Cl1–H(l) 3.07"], "structure_Å": "Cl1 0.00 0.00 3.08; Si2 1.96 -0.18 2.35; H3 2.68 0.94 3.02; Cl4 2.75 -1.91 3.23; Si(s) 2.20 -0.36 0.01; H(l) 3.85 2.70 2.07; H(l) 5.05 -3.33 2.06; H(l) 0.80 2.96 3.14"}, "notes": ["Some of the clean face's values are from a cell of another width."], "run_times": ["a search for a fragment's layers with the learned potential PET-MAD (200 atoms): 2,948 s on 16 vCPUs (AMD EPYC).", "anneals by molecular dynamics, and relaxations with a learned potential, and not DFT (168 atoms): 89 s on one shared H100.", "relaxations with a learned potential, and not DFT, 2 runs (168 to 172 atoms): 2 to 3 s each on one shared H100.", "rev-vdW-DF2 relaxation of a slab in our DFT code, 8 runs (168 to 172 atoms): 301 to 977 s each on 16 vCPUs (AMD EPYC, Intel Xeon).", "rev-vdW-DF2 single point on a slab in our DFT code, with a search for lower electronic states, 3 runs (168 to 172 atoms): 46 to 1,150 s each on 16 vCPUs (AMD EPYC, Intel Xeon).", "a search for a fragment's poses with the learned potential PET-MAD (124 atoms): 764 s on 16 vCPUs (Intel Xeon).", "a search for a fragment's poses among spectators with the learned potential PET-MAD (172 atoms): 925 s on 16 vCPUs (Intel Xeon).", "r²SCAN+rVV10 single point on a slab in our DFT code, with a search for lower electronic states, 2 runs (168 to 172 atoms): 254 to 475 s each on 16 vCPUs (AMD EPYC).", "optB88-vdW single point on a slab in our DFT code, with a search for lower electronic states, 2 runs (168 to 172 atoms): 92 to 131 s each on 16 vCPUs (AMD EPYC).", "RPBE single point on a slab in our DFT code, with a search for lower electronic states, 2 runs (168 to 172 atoms): 71 to 120 s each on 16 vCPUs (AMD EPYC).", "rev-vdW-DF2 force constants of an adsorbate by finite differences in our DFT code (172 atoms): 1,139 s on 16 vCPUs (Intel Xeon)."]}